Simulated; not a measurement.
{"formula": "Sr2MnHfSe5", "space_group": "Cmc2_1", "property": "lattice thermal conductivity", "of": {"temperature_K": 300}, "method": {"name": "the phonons' Boltzmann equation with three-phonon, four-phonon and isotope scattering but none by spins, and wave-like tunnelling between branches, on forces from r²SCAN+rVV10", "program": "The DFT code, phono3py 4.13 and FourPhonon 1.3, with our own scripts for the force constants", "known_error": "In our test of r²SCAN near 300 K on 44 crystals that are bonded in three dimensions, it lay typically 13% above single crystals' measured values and 50% above polycrystals', and one in ten was off by a factor of 2. None of those was a metal or a magnet, or held hydrogen."}, "notes": ["The crystal is taken as perfectly ordered, and any mixing of its elements on one kind of site, as in a solid solution, would usually lower the conductivity, and greatly if their masses differ widely.", "The conductivity is a mean over directions, for the perfect lattice as it is at 0 K, whether or not that survives to this temperature.", "The force constants were fitted to the forces in 40 randomly displaced supercells, with Born charges found by perturbation theory with PBEsol+U, on the crystal as relaxed in that, with a U of 3.9 eV on Mn.", "The strongest bonds set the cubic forces' share, which says little of a loosely held atom.", "The carriers' medians are weighted by the heat that each mode carries, and that of the free path needn't be the product of the other two. These medians follow whichever modes still carry the heat, so more scattering can raise them.", "The carriers' speed along a direction is only its part that way, and the figures that name no direction are of the mean.", "Branches are counted from the lowest at each wavevector.", "The phonons' mesh has 390 wavevectors, and a listed mode's share of the heat is that of all its equivalent wavevectors together. The modes nearest Γ also stand for the longer waves that the mesh misses, so their shares, and those of the lowest frequencies, depend on the mesh.", "Tunnelling between branches is in the conductivity, and is left out of the shares of the heat and of the medians.", "An element's sites are numbered in the order in which the structure lists them.", "The heat capacity and the diffusivity too are the vibrations' alone.", "Wavevectors q are in the reciprocal axes of the conventional cell.", "The values leave out spin–orbit coupling.", "The remaining notes are on the crystal's structure and ground state.", "Without a U, the gap in r²SCAN+rVV10 of a compound with moments on an open d shell can be several times too narrow.", "r²SCAN+rVV10 can choose the wrong magnetic order, or give one to a crystal that really has none."], "values": {"conductivity_W_per_m_K": 1.1, "conductivity_by_axis_W_per_m_K": {"a": 1.8, "b": 0.76, "c": 0.69}, "isotopically_pure_conductivity_W_per_m_K": 1.1, "conductivity_in_100_nm_grains_W_per_m_K": 0.88, "conductivity_by_axis_within_one_100_nm_grain_W_per_m_K": {"a": 1.5, "b": 0.59, "c": 0.54}, "frequency_below_which_heat_is_carried_in_100_nm_grains_cm-1": {"50%": 42, "90%": 113}, "percent_of_heat_by_the_lowest_three_branches_in_100_nm_grains": 48, "lattice_thermal_diffusivity_mm2_per_s": 0.71, "isochoric_heat_capacity_MJ_per_m3_K": 1.54, "heat_carriers": {"median_free_path_nm": 14, "median_speed_km_per_s": 1.6, "median_lifetime_ps": 8.1, "percent_of_heat_capacity_that_carries_half_the_heat": 0.9}, "heat_carriers_along_the_best_direction": {"median_speed_km_per_s": 1.3, "median_lifetime_ps": 5.9, "percent_of_heat_capacity_that_carries_half_the_heat": 1.3}, "heat_carriers_along_the_worst_direction": {"median_speed_km_per_s": 1.1, "median_lifetime_ps": 12, "percent_of_heat_capacity_that_carries_half_the_heat": 0.25}, "frequency_below_which_heat_is_carried_cm-1": {"50%": 32, "90%": 105}, "percent_of_heat_by_frequency_cm-1": {"0 to 20": 26, "20 to 40": 32, "40 to 60": 16, "60 to 80": 10, "80 to 100": 5, "100 to 120": 5, "120 to 140": 2, "over 140": 5}, "percent_of_heat_by_branch": {"1": 18, "2": 23, "3": 17, "4": 5, "5": 5, "6": 3, "7 to 54": 29}, "modes_that_carry_the_most_heat": [{"branch": 3, "at": "q = (1/13, 0, 0)", "equivalent_wavevectors": 2, "frequency_cm-1": 26, "speed_km_per_s": 3.9, "lifetime_ps": 26, "percent_of_heat": 4.1}, {"branch": 2, "at": "q = (1/13, 0, 0)", "equivalent_wavevectors": 2, "frequency_cm-1": 14, "speed_km_per_s": 2.2, "lifetime_ps": 65, "percent_of_heat": 3.2}, {"branch": 2, "at": "q = (0, 1/3, 0)", "equivalent_wavevectors": 2, "frequency_cm-1": 13, "speed_km_per_s": 2.0, "lifetime_ps": 60, "percent_of_heat": 2.6}, {"branch": 3, "at": "q = (0, 0, 1/5)", "equivalent_wavevectors": 2, "frequency_cm-1": 16, "speed_km_per_s": 3.1, "lifetime_ps": 33, "percent_of_heat": 2.5}, {"branch": 3, "at": "q = (0, 1/3, 0)", "equivalent_wavevectors": 2, "frequency_cm-1": 22, "speed_km_per_s": 3.2, "lifetime_ps": 21, "percent_of_heat": 2.2}, {"branch": 2, "at": "q = (1/13, 1/3, 1/5)", "equivalent_wavevectors": 8, "frequency_cm-1": 22, "speed_km_per_s": 1.9, "lifetime_ps": 19, "percent_of_heat": 2.1}, {"branch": 1, "at": "q = (0, 0, 1/5)", "equivalent_wavevectors": 2, "frequency_cm-1": 10, "speed_km_per_s": 2.0, "lifetime_ps": 64, "percent_of_heat": 2.0}, {"branch": 3, "at": "q = (1/13, 0, 1/5)", "equivalent_wavevectors": 4, "frequency_cm-1": 30, "speed_km_per_s": 3.2, "lifetime_ps": 11, "percent_of_heat": 2.0}], "heat_capacity_weighted_anharmonic_linewidth_percent_of_frequency": 2.6, "cubic_forces_at_classical_thermal_displacements_percent_of_harmonic": 20, "four_phonon_percent_of_heat_carrying_phonons_scattering": 13, "tunnelling_percent_of_conductivity": 16}, "structure": {"cell": {"a": 4.048, "b": 17.795, "c": 12.902}, "sites": [["Sr", "4a", 0, 0.1047, 0], ["Sr", "4a", 0, 0.1262, 0.364], ["Mn", "4a", 0, 0.4401, 0.2342], ["Hf", "4a", 0, 0.211, 0.6542], ["Se", "4a", 0, 0.0618, 0.6225], ["Se", "4a", 0, 0.2808, 0.0139], ["Se", "4a", 0, 0.3016, 0.297], ["Se", "4a", 0, 0.3574, 0.6757], ["Se", "4a", 0, 0.5015, 0.4028]], "relaxed_in": "r²SCAN+rVV10", "starting_structure": "a calculated one from the Alexandria database"}, "ground_state": {"method": "r²SCAN+rVV10", "program": "dft", "energy_above_hull_meV_per_atom": 29, "magnetic_order": "antiferromagnetic"}, "notes_on_the_results": {"notes": ["The forces are those of the antiferromagnetic state that was calculated, at 0 K. Its spins then have less symmetry than the crystal, so the fit averages the force constants over their domains, and misses the harmonic forces by 0.4%. Heat that the spins carry is left out, and so is their scattering of phonons. That scattering would lower the lattice's part, above all where the spins are disordered. In our test at 300 K, MnF₂, MnO and MnTe, and NiO and Fe₂O₃ with a U, came out at 0.7 to 1.4 times their measured conductivities, but Cr₂O₃ at 3.4 times.", "The conductivity would be 14% higher without four-phonon scattering, and 2% lower in the relaxation-time approximation.", "Our own correction for the longest sound waves, which phono3py's mesh samples poorly, gives 12% of the conductivity.", "The grains' walls are taken to scatter every phonon. The conductivity in grains includes 0.18 W/(m K) of tunnelling, which was calculated again with the walls' scattering added to the modes' widths. The values by axis within one grain include tunnelling.", "Tunnelling isn't calculated again for the mean values without four-phonon scattering and with one isotope of each element, but is held at 0.18 W/(m K).", "By the fitted force constants, the lowest optical mode at Γ is 32 cm⁻¹, with 46% of its kinetic energy on Se (15% on Se1 and 13% on Se2), 28% on Hf and 23% on Sr (16% on Sr1); and the lowest mode of the waves that double the cell, at q = (0, 0, 1/2), is 25 cm⁻¹, moving the atoms mostly along b, with 47% of its kinetic energy on Se (11% on Se2 and 10% on Se4), 26% on Hf and 23% on Sr (13% on Sr1). Under 40 cm⁻¹ the fit can be off by tens of cm⁻¹, and can hide a weak instability. A mode can be low because its atoms are heavy, so these shares needn't show which atom is held most loosely.", "A separate calculation of its harmonic spectrum, by frozen waves, found no imaginary mode at its own wavevectors."]}, "run_times": {"this_property": ["Drawing of randomly displaced supercells: 2 s on 4 vCPUs (AMD EPYC).", "r²SCAN+rVV10 single point, 44 runs (spin-polarised): from 54 s (108 atoms, 4 k-points) to 11 min (180 atoms, 2×2×2 k-mesh) on 16 vCPUs, summing to 2.1 h.", "PBEsol+U single point, 3 runs (36 atoms, spin-polarised): from 42 s (12 k-points) to 92 s (48 k-points) on 16 vCPUs (Intel Xeon), summing to 3.7 min.", "PBEsol+U relaxation (36 atoms, 24 k-points, spin-polarised, 7 steps): 1.9 min on 16 vCPUs (Intel Xeon).", "PBEsol+U single point with band energies, 2 runs (36 atoms, 48 k-points, spin-polarised): 3.2 min (bands at 25 k-points) and 5.0 min (bands at 79 k-points) on 16 vCPUs (Intel Xeon).", "PBEsol+U DFPT permittivity and Born charges with their ground state (36 atoms, 48 k-points, further k-points of its own for the field's response, spin-polarised): 8.8 min on 16 vCPUs (Intel Xeon).", "phono3py and FourPhonon, phonon Boltzmann transport with three-phonon scattering and randomly sampled four-phonon processes, after a fit of force constants to given forces (18 atoms, 390 three-phonon q-points): 4.4 min on 16 vCPUs (AMD EPYC).", "Together these used 41 vCPU-hours."]}}